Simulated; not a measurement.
{"formula": "C2H10CdCl4N2", "space_group": "P2_1/c", "property": "relaxed structure and formation energy", "method": {"name": "r²SCAN+rVV10", "program": "dft", "known_error": "On molecular and organic crystals with hydrogen in our tests, none with a Hubbard U, it put 14 formation energies 0.1 eV per atom below their measured enthalpies, and made volumes 5% too small, on average. Its competing phases and elements may have used any of our builds. Put on one zero, their energies agreed within 0.13 meV per atom in nine of ten, but about one magnetic run in fifty ended in another state."}, "notes": ["The hull is built from a list of measured and predicted phases of these elements, in the same method. Most of those were relaxed by a learned potential and then loosely by DFT, which in a few left the potential's cell as it was.", "The formation energy leaves out zero-point energy, which matters with so much hydrogen, and in our tests those of compounds rich in N–H bonds lay 0.06 to 0.19 eV per atom below their measured enthalpies.", "An organic compound can lie far above the hull and still keep, since its bonds change only over high barriers.", "The groups are judged by their atoms' distances, and leave out bonds to metals.", "A label such as H1 counts that element's sites, in the structure's order.", "The formation energy is relative to N₂ molecules, H₂ molecules, hcp Cd, graphite and Cl₂ molecules.", "Our list of phases has no other structure of this formula, so none was compared.", "The gap in r²SCAN+rVV10 is typically 20 to 30% too narrow, by our tests."], "values": {"formation_energy_eV_per_atom": -0.65, "energy_above_hull_meV_per_atom": 59, "cohesive_energy_eV_per_atom": 3.54, "band_gap_eV": 3.98, "gap_is_direct": false, "least_direct_gap_eV": 4.15, "density_g_per_cm3": 2.31, "volume_Å3_per_atom": 11.96, "magnetic_order": "none", "covalent_groups_of_non_metals_per_formula_unit": {"C2H10N2": 1}, "dimensions_of_bonding": 2, "is_polar": false, "nearest_neighbours_Å": {"N–H": 1.03, "H–C": 1.09, "H–Cl": 2.16, "Cd–Cl": 2.58}, "neighbours": {"N": "3 H (1 at 1.03 and 2 at 1.04 Å) and 1 C at 1.48 Å", "H1, H2 and H3": "1 N at 1.03 to 1.04 Å, facing 1 Cl at 2.16 to 2.22 Å (N–H···Cl 162 to 168°)", "H4 and H5": "1 C at 1.09 Å", "Cd": "6 Cl (2 at 2.58 and 4 at 2.64 Å) [CdCl₆ octahedron]", "C": "2 H at 1.09 Å (109° apart), 1 N at 1.48 Å and 1 C at 1.52 Å (N–C–C 109°)", "Cl1": "1 H at 2.16 Å (bonded to another atom) and 2 Cd at 2.64 Å (Cd–Cl–Cd 154°)", "Cl2": "2 H at 2.16 and 2.22 Å (bonded to other atoms) and 1 Cd at 2.58 Å"}, "lowest_mixture_of_other_formulas": [{"formula": "NH4CdCl3", "space_group": "Pnma", "share_of_atoms": 0.474, "formation_energy_eV_per_atom": -0.954, "structure_is_from": "the Materials Project"}, {"formula": "NH4Cl", "space_group": "P-43m", "share_of_atoms": 0.316, "formation_energy_eV_per_atom": -0.706, "structure_is_from": "the Materials Project"}, {"formula": "CH4", "space_group": "I-43m", "share_of_atoms": 0.132, "formation_energy_eV_per_atom": -0.258, "structure_is_from": "the Materials Project"}, {"formula": "C", "share_of_atoms": 0.079}], "energy_above_that_mixture_meV_per_atom": 59}, "measured": ["Measured at 298 K: a = 8.620 Å, b = 7.342 Å, c = 7.294 Å and β = 92.79° (Lamhamdi et al., Acta Crystallographica E, 2009; COD 2220938). The relaxed volume is 1.4% smaller. In the measured cell, the relaxed fractional coordinates put every atom but H within 0.07 Å of its measured place, and every H within 0.25 Å. A measured place of H is often rough, above all where it was found with X-rays, which hardly see H and put it too near the atom that it is bonded to.", "Measured: volume 12.13 Å³/atom (298 K, diffraction)."], "structure": {"cell": {"a": 8.602, "b": 7.313, "c": 7.235, "beta": 92.7}, "sites": [["N", "4e", 0.2823, 0.0192, 0.4725], ["H", "4e", 0.1923, 0.55, 0.0321], ["H", "4e", 0.2698, 0.4933, 0.8302], ["H", "4e", 0.2714, 0.1575, 0.5016], ["H", "4e", 0.4392, 0.6979, 0.0125], ["H", "4e", 0.4401, 0.535, 0.1944], ["Cd", "2a", 0, 0, 0], ["C", "4e", 0.4349, 0.5521, 0.0443], ["Cl", "4e", 0.0397, 0.7029, 0.2041], ["Cl", "4e", 0.2967, 0.0498, 0.0296]], "relaxed_in": "r²SCAN+rVV10", "before_relaxation": {"source": "a measured one from the Crystallography Open Database", "space_group": "P2_1/c", "cell": {"a": 8.62, "b": 7.342, "c": 7.294, "beta": 92.79}, "sites": [["N", "4e", 0.2826, 0.016, 0.4784], ["H", "4e", 0.2103, 0.54, 0.0357], ["H", "4e", 0.2703, 0.5049, 0.8611], ["H", "4e", 0.2766, 0.1325, 0.4984], ["H", "4e", 0.4445, 0.679, 0.0193], ["H", "4e", 0.4475, 0.5344, 0.1765], ["Cd", "2a", 0, 0, 0], ["C", "4e", 0.4362, 0.5514, 0.046], ["Cl", "4e", 0.0399, 0.7087, 0.2109], ["Cl", "4e", 0.2938, 0.0504, 0.0305]]}}, "notes_on_the_results": {"notes": ["DFT reaches this structure both by itself and after a learned potential has taken the relaxation's first steps. No distortion of lower symmetry was looked for, except any that an order of spins or orbitals brings, so the crystal may be unstable against one.", "Through its 6 Cl, Cd shares corners with 4 Cd (Cd–Cl–Cd 154°). That count leaves out N and C.", "The strongest bonds, judged by their lengths, form layers and separate C₂H₁₀N₂ groups, and the shortest contact between those is H–Cl at 2.16 Å. Between atoms other than H it is N–Cl at 3.18 Å.", "The relaxed crystal is itself among the listed phases, and the Materials Project or the COD lists a sample in its space group.", "No moments survive from a start with parallel spins.", "The band gap is indirect, from the zone-boundary point k = (0.5, 0, 0) to Γ. The least direct gap lies at Γ. Here k is in the reciprocal axes of the conventional cell."]}, "run_times": {"relaxation_and_ground_state": ["The learned potential PET-MAD, first guess at the structure, which DFT may not use (38 atoms): 18 s on 4 vCPUs (AMD EPYC).", "r²SCAN+rVV10 single point, 2 runs (38 atoms, 24 k-points, spin-polarised): 8 to 11 s each on 16 vCPUs (AMD EPYC).", "r²SCAN+rVV10 relaxation, 3 runs (38 atoms): from 14 s (18 k-points, 7 steps) to 16 s (90 k-points, 2 steps) on 16 vCPUs (AMD EPYC), summing to 45 s.", "r²SCAN+rVV10 single point with band energies, 2 runs (38 atoms, 24 k-points): 8 s (bands at 20 k-points) and 18 s (bands at 74 k-points) on 16 vCPUs (AMD EPYC).", "Together these used 25 vCPU-minutes."]}}